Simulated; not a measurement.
{"formula": "MgF2", "space_group": "P4_2/mnm", "property": "shifts of the vibrations at Γ with pressure", "method": {"name": "harmonic modes at Γ, from force constants by perturbation theory in r²SCAN, in cells with 2% less and more volume, with the shape and atoms relaxed", "program": "The DFT code, with our own scripts for the modes and their slopes", "known_error": "In our tests on 14 insulators without moments, half of 62 measured slopes, all under 10 cm⁻¹ per GPa, were met within 0.4, and nine in ten within 1.1."}, "notes": ["A Grüneisen parameter is −d ln ν/d ln V, and a slope is that times the frequency over the bulk modulus, both at zero pressure and 0 K.", "In our tests, two codes' Grüneisen parameters differed by up to 0.15 for lines above 170 cm⁻¹, and mostly by up to 0.4 for those from 90 to 150, and none under 90 was compared. For a line near 90 cm⁻¹ that pressure softens fast, they were −5.9 and −4.4.", "Polar modes are taken at their transverse frequencies.", "The remaining notes are on the crystal's structure and ground state.", "The gap of a halide in r²SCAN is typically 25 to 35% too narrow, by our tests."], "structure": {"cell": {"a": 4.622, "c": 3.047}, "sites": [["Mg", "2a", 0, 0, 0], ["F", "4f", 0.3029, 0.3029, 0]], "relaxed_in": "r²SCAN", "starting_structure": "a measured one from the Crystallography Open Database"}, "values": {"highest_mode_slope_cm-1_per_GPa": 7.2, "highest_mode_gruneisen_parameter": 1.46, "least_gruneisen_parameter_of_modes_from_50_cm-1": -5.9, "modes": [{"frequency_cm-1": 85, "symmetry": "B1g", "allowed_in": "Raman", "gruneisen_parameter": -5.9, "slope_cm-1_per_GPa": -4.8, "kinetic_energy_and_motion": "F 100%"}, {"frequency_cm-1": 207, "symmetry": "B1u", "allowed_in": "neither Raman nor infrared", "gruneisen_parameter": 0.15, "slope_cm-1_per_GPa": 0.3, "kinetic_energy_and_motion": "Mg 55%, F 45%"}, {"frequency_cm-1": 246, "symmetry": "Eu", "allowed_in": "infrared", "gruneisen_parameter": -0.03, "slope_cm-1_per_GPa": -0.1, "kinetic_energy_and_motion": "F 71%, Mg 29%"}, {"frequency_cm-1": 298, "symmetry": "Eg", "allowed_in": "Raman", "gruneisen_parameter": 1.63, "slope_cm-1_per_GPa": 4.6, "kinetic_energy_and_motion": "F 100%"}, {"frequency_cm-1": 299, "symmetry": "A2g", "allowed_in": "neither Raman nor infrared", "gruneisen_parameter": 0.57, "slope_cm-1_per_GPa": 1.6, "kinetic_energy_and_motion": "F 100%"}, {"frequency_cm-1": 407, "symmetry": "A2u", "allowed_in": "infrared", "gruneisen_parameter": 1.71, "slope_cm-1_per_GPa": 6.7, "kinetic_energy_and_motion": "Mg 61%, F 39%; stretches Mg–F"}, {"frequency_cm-1": 413, "symmetry": "A1g", "allowed_in": "Raman", "gruneisen_parameter": 1.96, "slope_cm-1_per_GPa": 7.8, "kinetic_energy_and_motion": "F 100%; stretches Mg–F"}, {"frequency_cm-1": 417, "symmetry": "Eu", "allowed_in": "infrared", "gruneisen_parameter": 1.61, "slope_cm-1_per_GPa": 6.4, "kinetic_energy_and_motion": "Mg 98%"}, {"frequency_cm-1": 431, "symmetry": "B1u", "allowed_in": "neither Raman nor infrared", "gruneisen_parameter": 1.89, "slope_cm-1_per_GPa": 7.8, "kinetic_energy_and_motion": "F 55%, Mg 45%; stretches Mg–F"}, {"frequency_cm-1": 461, "symmetry": "Eu", "allowed_in": "infrared", "gruneisen_parameter": 2.11, "slope_cm-1_per_GPa": 9.3, "kinetic_energy_and_motion": "F 65%, Mg 35%; stretches Mg–F"}, {"frequency_cm-1": 517, "symmetry": "B2g", "allowed_in": "Raman", "gruneisen_parameter": 1.46, "slope_cm-1_per_GPa": 7.2, "kinetic_energy_and_motion": "F 100%; stretches Mg–F"}], "bulk_modulus_GPa": 105, "percent_change_of_axes_for_1_percent_of_volume": {"a": 0.36, "c": 0.28}}, "measured": ["The measured highest Raman-active phonon that isn't an LO mode is 515 cm⁻¹, at room temperature, by Raman scattering, on a single crystal (Porto et al., Physical Review, 1967).", "A measured frequency includes anharmonicity, which a harmonic one leaves out, and a mode that the measurement doesn't see can lie higher.", "Measured: bulk modulus 99.1 GPa.", "Measured: bulk modulus 101.5 GPa (rutile, single crystal, 293 K, adiabatic, Hill average from single-crystal constants, ultrasonic pulse).", "Measured: bulk modulus 99.57 GPa (rutile, polycrystal, 298 K, isothermal, ultrasonic pulse)."], "ground_state": {"method": "r²SCAN", "program": "dft", "energy_above_hull_meV_per_atom": 0, "magnetic_order": "none"}, "notes_on_the_results": {"notes": ["A separate calculation of its harmonic spectrum, by frozen waves, found no imaginary mode at its own wavevectors."]}, "run_times": {"this_property": ["r²SCAN relaxation in a fixed cell, 5 runs (6 atoms, 588 k-points): from 5 s (1 step) to 16 s (3 steps) on 4 vCPUs, summing to 47 s.", "r²SCAN DFPT Γ-point phonons with their ground state, 3 runs (6 atoms, 128 k-points): 12 to 13 s each on 4 vCPUs (AMD EPYC), summing to 37 s.", "Together these used 5.6 vCPU-minutes."]}}